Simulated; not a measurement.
{"formula": "NaPtPaSe3", "space_group": "Cmcm", "property": "refractive index and optical absorption", "method": {"name": "r²SCAN by independent particles, moved to HSE06's gap, without excitons, local fields, phonons or spin–orbit coupling", "program": "dft", "known_error": "In our tests on 54 crystals with direct gaps over 1.2 eV, it missed the refractive index measured below the gap by 3% on average, while Abbe numbers were about a quarter too high, and absorption near the edge was often only half the measured."}, "notes": ["The onsets share the error of HSE06's gap. In our three tests on gaps that end in an empty f level, HSE06 without spin–orbit coupling lay 0 to 1.1 eV above the measured optical gap.", "Coordinates of k are in the reciprocal axes of the conventional cell.", "The remaining notes are on the crystal's structure and ground state.", "Few compounds of Pa have been made, so a missing competing phase is likelier than usual.", "The ground state's two gaps alone don't show whether spin–orbit coupling has inverted the bands.", "With spin–orbit coupling a gap in r²SCAN is usually too narrow, unless the bands are inverted, so it needn't be nearer the real one than the gap without."], "caution": "Some of these results are doubtful; see the notes after them.", "values": {"refractive_index_at_long_wavelengths": 3.06, "electronic_permittivity": 9.37, "refractive_index_at_589_nm": 3.91, "refractive_index_at_589_nm_by_polarisation": {"along a": 3.39, "along b": 3.15, "along c": 4.95}, "birefringence_at_long_wavelengths": 0.565, "birefringence_at_589_nm": 1.796, "abbe_number": null, "onset_of_direct_absorption_at_1_per_μm_eV": 1.44, "onset_above_band_gap_eV": 0.23, "onset_of_direct_absorption_at_10_per_μm_eV": 1.75, "direct_absorption_at_589_nm_per_μm": 15, "efficiency_of_an_ideal_solar_cell_0.5_μm_thick_by_direct_absorption_percent": 26.6}, "structure": {"cell": {"a": 4.001, "b": 13.998, "c": 10.263}, "sites": [["Na", "4c", 0, 0.2337, 0.25], ["Pt", "4c", 0, 0.5247, 0.25], ["Pa", "4a", 0, 0, 0], ["Se", "4c", 0, 0.9109, 0.25], ["Se", "8f", 0, 0.3615, 0.5597]], "relaxed_in": "r²SCAN", "starting_structure": "a calculated one from the Alexandria database"}, "ground_state": {"method": "r²SCAN", "program": "dft", "energy_above_hull_meV_per_atom": 32, "magnetic_order": "none"}, "notes_on_the_results": {"notes": ["Every transition is moved up by 0.66 eV, which makes the least direct gap 1.22 eV, as in HSE06. That is also its band gap, to within 0.02 eV.", "The transition across r²SCAN's least direct gap, at the zone-boundary point k = (0, 1, 0), is forbidden or nearly so: its Kane energy 2|p|²/m is under 0.01 eV. The first transition at that point whose mean Kane energy is 1 eV or more lies 2.77 eV higher.", "Some polarisation reaches 1 per μm at 1.40 eV, and at 1.59 eV all of them do, a spread of 0.18 eV. By axis, it is first reached at 1.40 eV along a, 1.57 eV along b and 1.59 eV along c.", "Up to 8 eV, the mean ε₂, smoothed by 0.1 eV, has peaks of 8.8 at 2.3 eV, 9.3 at 3.8 eV and 7.4 at 7.6 eV.", "Light of 589 nm lies above the direct gap, so the index there is the real part of a complex one, which we haven't tested and which can change fast with the wavelength. The mean index doesn't rise from 656 nm to 486, where it is 3.43 and 2.99, so it has no Abbe number.", "Sunlight (AM1.5G) offers 39.4 mA/cm² above the band gap of 1.21 eV, of which a film 500 nm thick on a mirror, with no reflection at its front, absorbs 31.8. With only the radiative loss of a perfect absorber with that gap, a film's efficiency would be 26.6%. That is as uncertain as the absorption near the edge.", "The shift exceeds the gap that it corrects, so the strength of the absorption near the edge is uncertain. If p, d or f levels of Pt and Pa form a band edge, spin–orbit coupling mixes them, which can brighten a weak or forbidden transition, though not one that parity forbids, and can shrink the spread between polarisations. r²SCAN misplaces the f levels of Pa, so the transitions from or to them are unreliable.", "Spin–orbit coupling, which is left out, narrows the least direct gap by 0.07 eV, and may move the onsets by as much.", "The remaining notes are on the crystal's structure and ground state.", "In r²SCAN, a gap as narrow as this crystal's is often half the real one, or less."]}, "run_times": {"this_property": ["HSE06 single point with band energies (12 atoms, 81 k-points, bands at 5 k-points): 6.0 min on 16 vCPUs (Intel Xeon).", "r²SCAN single point with independent-particle optics (12 atoms, 120 k-points, 60-point k-mesh for the optics, 176 bands, k·p interpolation between the k-points): 2.8 min on 4 vCPUs (Intel Xeon).", "r²SCAN single point with independent-particle optics (12 atoms, 120 k-points, 1 k-point for the optics, 53 empty bands): 60 s on 4 vCPUs (Intel Xeon).", "Together these used 1.9 vCPU-hours."]}}